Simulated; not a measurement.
{"formula": "Tl(NO3)3·3H2O", "space_group": "R-3", "property": "orbital make-up of the electronic states", "method": {"name": "r²SCAN+rVV10, with Löwdin's projections of the states", "program": "our DFT code", "known_error": "In our tests on 61 crystals, our DFT code and VASP agreed within 0.05 eV on a centre and 1 point on a share nine times in ten, but another choice of orbitals often changes a share by 10 to 60% of itself, and typically moves a centre by 0.1 eV, or by 0.3 for an early metal's d and 0.7 for a metal's p."}, "notes": ["Our DFT code projects the states on free atoms' orbitals, made orthogonal by Löwdin's method, and our own script averages over energy, so counts and shares are approximate.", "A shell's centre is the mean energy of the middle 80% of its filled states, over all its element's atoms, and its marks are the means around their 10% and 90% points. Its count includes its share of the bonds, so a formally empty shell has one too.", "What a shell has below the lowest energy that is counted, as in the 2s bands of N, O and F, is left out, so its count can be short.", "Energies are from the valence-band top, and states are counted down to −12 eV, or −17 for Tl 6s. A shell may have gaps between its marks, so its centre is a mean and needn't be a level. Weight in a distant band can pull a mark far out, and the centre too.", "The shares of the highest filled and the lowest empty state are means over any states that are degenerate with them. Those within 0.3 eV can differ, since a flatter band nearby can outweigh that state.", "The rest of the states lies in shells that aren't named, such as most elements' outer s, or in no orbital, as between the atoms.", "These states are calculated without spin–orbit coupling, which would split Tl 6p.", "The remaining notes are on the crystal's structure and ground state.", "In a crystal of molecules, the gap in r²SCAN+rVV10 was typically 35 to 45% narrower than by G₀W₀ in our tests."], "structure": {"cell": {"a": 11.73, "c": 10.549}, "sites": [["Tl", "6c", 0, 0, 0.2418], ["N", "18f", 0.0097, 0.2257, 0.1246], ["H", "18f", 0.0469, 0.2394, 0.6543], ["H", "18f", 0.063, 0.8623, 0.5778], ["O", "18f", 0.0036, 0.3133, 0.0651], ["O", "18f", 0.0496, 0.1651, 0.6134], ["O", "18f", 0.0778, 0.895, 0.8931], ["O", "18f", 0.0818, 0.5146, 0.8683]], "relaxed_in": "r²SCAN+rVV10", "starting_structure": "a measured one from the Crystallography Open Database"}, "values": {"filled_shells": {"Tl 6s": {"electrons_per_atom": 0.8, "centre_eV": -6.08, "lower_mark_eV": -9.4, "upper_mark_eV": -3.8}, "Tl 6p": {"electrons_per_atom": 0.8, "centre_eV": -5.01, "lower_mark_eV": -9.8, "upper_mark_eV": -2.2}, "N 2p": {"electrons_per_atom": 1.8, "centre_eV": -7.44, "lower_mark_eV": -8.0, "upper_mark_eV": -6.7}, "H 1s": {"electrons_per_atom": 0.4, "centre_eV": -6.91, "lower_mark_eV": -8.8, "upper_mark_eV": -3.8}, "O 2p": {"electrons_per_atom": 4.6, "centre_eV": -3.28, "lower_mark_eV": -8.0, "upper_mark_eV": -0.5}}, "shares_within_0.3_eV_of_the_valence_band_top_percent": {"O 2p": 98, "the rest": 1}, "shares_within_0.3_eV_of_the_conduction_band_bottom_percent": {"Tl 6s": 54, "O 2p": 33, "H 1s": 4, "N 2p": 1, "Tl 6p": 1, "the rest": 8}, "shares_of_the_highest_filled_state_percent": {"O 2p": 98, "the rest": 1}, "shares_of_the_lowest_empty_state_percent": {"Tl 6s": 53, "O 2p": 30, "H 1s": 6, "the rest": 11}}, "ground_state": {"method": "r²SCAN+rVV10", "program": "our DFT code", "energy_above_hull_meV_per_atom": 0, "magnetic_order": "none"}, "run_times": {"this_property": ["Our DFT code, r²SCAN+rVV10 single point with density of states (44 atoms, 4×4×4 k-mesh, 8×8×8 k-mesh for the density of states): 45 s on 16 vCPUs (AMD EPYC)."]}}